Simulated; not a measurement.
{"formula": "Hf3Zr3CuSb2", "space_group": "P-62m", "property": "Mössbauer parameters", "of": {"nucleus": "121Sb"}, "method": {"name": "r²SCAN", "program": "dft", "known_error": "In our tests its isomer shifts missed 16 measured ones by 0.5 mm/s on average, and its quadrupole couplings missed 83 measured ones of various elements, three of them Sb's, by 10% in the median."}, "notes": ["The parameters are for atoms at rest. Velocities are for the γ ray of 37.13 keV. The coupling is eQVzz, for the ground level's tabulated quadrupole moment Q of −543 mb (Stone, IAEA, INDC(NDS)-0833, 2021).", "The isomer shift is against InSb, from the density at the nucleus by a straight line that is fitted to the measured shifts of 16 sites. In our tests that line put InSb itself at +0.47 mm/s, and not at zero. How well it ranks similar crystals hasn't been tested.", "Spin–orbit coupling is left out, which can move the gradients at and beside Hf and Sb. In our tests it moved some heavy elements' by next to nothing, and Bi's in Bi₂Se₃ by over half."], "values": {"sites": {"Sb": {"isomer_shift_mm_per_s": 2.27, "quadrupole_coupling_mm_per_s": -1.12, "Vzz_1e21_V_per_m2": 2.55, "asymmetry": 0, "Vzz_axis": "along c"}}}, "structure": {"cell": {"a": 7.693, "c": 3.725}, "sites": [["Hf", "3f", 0.4009, 0, 0], ["Zr", "3g", 0.7568, 0, 0.5], ["Cu", "1a", 0, 0, 0], ["Sb", "2d", "1/3", "2/3", 0.5]], "relaxed_in": "r²SCAN", "starting_structure": "a calculated one from the Open Quantum Materials Database"}, "ground_state": {"method": "r²SCAN", "program": "dft", "energy_above_hull_meV_per_atom": 96, "magnetic_order": "none"}, "notes_on_the_results": {"notes": ["By Löwdin's projections, Sb's valence shell holds 1.44 s and 3.72 p electrons, of which the p orbital along the axis of Vzz holds 1.22 electrons, and the two across it 1.25 each on average. These counts move charge from anions to cations, so they compare only between sites with like neighbours, and to about 0.03 electron. In our tests an imbalance of under 0.2 electron followed the gradient poorly. In a few test crystals an s electron was worth about −19 mm/s of shift, and a p electron +1.", "The remaining notes are on the crystal's structure and ground state.", "The crystal lies 96 meV per atom above another structure of this formula, one from OQMD in space group P-62m too but with its atoms arranged differently."]}, "run_times": {"this_property": ["r²SCAN single point with electric field gradients (9 atoms, 2,662 k-points): 54 s on 16 vCPUs (Intel Xeon).", "r²SCAN single point with electric field gradients (9 atoms, 1,377 k-points): 2.3 min on 4 vCPUs (Intel Xeon).", "r²SCAN single point (9 atoms, 637 k-points): 84 s on 4 vCPUs (Intel Xeon).", "Together these used 29 vCPU-minutes."]}}